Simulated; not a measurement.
{"formula": "Pd2TiAl", "space_group": "Fm-3m", "property": "optical response and colour of a metal", "method": {"name": "r²SCAN", "program": "dft", "known_error": "In our tests on 21 metals, its reflectance near 633 nm missed the measured one by 4 percentage points in the median, but by 19 to 28 in copper, TiN and AuAl₂, and in an earlier test by 38 in VN."}, "notes": ["The spectrum is that of independent particles, without local fields or spin–orbit coupling. The free electrons' damping isn't calculated, but taken as 0.1 eV. The transitions between bands are smeared by 0.1 eV, and their lifetimes, which would smooth peaks and dips, are left out.", "A reflectance is a flat surface's at normal incidence, and the colour is that of its mirror reflection in daylight. They and ε are means over polarisations. The film is free-standing and has that mean ε, and the sunlight is AM1.5G. The sphere is far smaller than the wavelength, and a value for a range is a mean over photon energy. The dip is the lowest clear local minimum from 390 to 750 nm, and its place is only rough.", "The lowest plasmon is taken as the first energy at which ε₁ rises through zero with an ε₂ under 2, or under 5 if that zero is sharp. The strongest peak of energy loss can lie far higher. Over 8 eV ε₁ often grazes zero, so the plasmon can be many eV wide, and another zero could have counted. Its energy hasn't been tested against measurement."], "values": {"unscreened_plasma_energy_of_free_electrons_eV": 4.18, "lowest_plasmon_eV": 13.04, "interband_onset_eV": null, "reflectance_percent": {"450 nm": 40, "550 nm": 46, "633 nm": 46, "650 nm": 47}, "permittivity_at_633_nm": {"ε1": 1.9, "ε2": 15}, "dip_in_reflectance": {"wavelength_nm": 420, "reflectance_percent": 33}, "interband_ε2": {"0.5 eV": 38, "0.75 eV": 44, "1 eV": 30, "1.25 eV": 20, "1.5 eV": 21, "2 eV": 14, "3 eV": 8.3, "5 eV": 9.3}, "colour_CIELAB": {"L*": 74, "a*": -7, "b*": 5, "C*": 9}, "sunlight_absorbed_by_an_opaque_piece_percent": 46, "daylight_through_a_10_nm_film_percent": 28, "absorption_of_a_small_sphere_in_water_um2_per_um3": {"400 to 700 nm": 18, "700 to 1350 nm": 6.8}, "mean_interband_ε2_from_800_to_2500_nm": 31}, "structure": {"cell": {"a": 6.211}, "sites": [["Pd", "8c", 0.25, 0.25, 0.25], ["Ti", "4a", 0, 0, 0], ["Al", "4b", 0.5, 0.5, 0.5]], "relaxed_in": "r²SCAN", "starting_structure": "a calculated one from the Materials Cloud three-dimensional crystals database, as copied in the data set Massive Atomic Diversity"}, "ground_state": {"method": "r²SCAN", "program": "dft", "energy_above_hull_meV_per_atom": 0, "magnetic_order": "none"}, "notes_on_the_results": {"notes": ["The mean ε₁ first rises through zero at 1.81 eV, but with an ε₂ of 15 that is too damped to count as a plasmon. The lowest zero that is sharp, or has little loss, is the plasmon at 13.04 eV.", "Up to 8 eV, the mean ε₂ of the transitions between bands has a local peak of 18 at 4.2 eV. It is already over 1 at 0.3 eV, the lowest energy that is looked at, so no onset is given. A clear window, in which it stays under 1 just above the plasmon, is looked for only where the plasmon lies under 5 eV.", "Between 0.5 and 5 eV, a small sphere of it in water absorbs with its most prominent peak at 2.74 eV, where its cross-section for each volume is 30 μm² per μm³ and ε is −0.44 + 8.8i. By 5 eV that cross-section has risen further, to 56. The sphere's plasmon needs ε₁ near −3.5 and a small ε₂."]}, "run_times": {"this_property": ["r²SCAN single point with independent-particle optics (4 atoms, 1,024 k-points, 34 empty bands): 62 s on 4 vCPUs (Intel Xeon 6975P-C)."]}}